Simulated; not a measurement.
{"formula": "Sr2PtZn6", "space_group": "P-3m1", "property": "electric field gradients and quadrupole couplings", "method": {"name": "r²SCAN", "program": "dft", "known_error": "These runs use's own PAW data, which differ from the ground state's."}, "notes": ["The gradients are for atoms at rest. Vzz is the tensor's principal value of largest size. A coupling is the size of eQVzz/h, for the isotope's tabulated quadrupole moment Q (Stone, IAEA, INDC(NDS)-0833, 2021).", "Spin–orbit coupling is left out, which can move the gradients at and beside Pt. In our tests it moved some heavy elements' by next to nothing, and Bi's in Bi₂Se₃ by over half.", "We haven't compared a gradient at Pt with measurement, so the known error doesn't cover it."], "caution": "Some of these results are doubtful; see the notes after them.", "values": {"sites": {"Sr": {"Vzz_1e21_V_per_m2": 1.14, "asymmetry": 0.0, "isotope": "87Sr", "quadrupole_coupling_size_MHz": 8.44, "highest_NQR_line_MHz": 1.41}, "Pt": {"Vzz_1e21_V_per_m2": -0.13, "asymmetry": 0.0, "Vzz_axis": "along c"}, "Zn": {"Vzz_1e21_V_per_m2": -3.96, "asymmetry": 0.61, "isotope": "67Zn", "quadrupole_coupling_size_MHz": 11.7, "highest_NQR_line_MHz": 3.3}}}, "structure": {"cell": {"a": 5.802, "c": 6.034}, "sites": [["Sr", "2d", "1/3", "2/3", 0.1443], ["Pt", "1a", 0, 0, 0], ["Zn", "6i", 0.171, 0.829, 0.6623]], "relaxed_in": "r²SCAN", "starting_structure": "a calculated one from the Alexandria database"}, "ground_state": {"method": "r²SCAN", "program": "dft", "energy_above_hull_meV_per_atom": 80, "magnetic_order": "none"}, "notes_on_the_results": {"notes": ["At Pt, a coarser mesh of k-points changes the gradient by 27%.", "By Löwdin's projections in the DFT code, Pt's d orbitals hold 9.26 electrons, and dxy + dx²−y² − (dxz + dyz)/2 − dz² is +0.01, with z along the axis of Vzz. These counts move charge from anions to cations, so they compare only between sites with like neighbours, and to about 0.03 electron. A positive imbalance makes Vzz more positive, but uneven p orbitals, which aren't counted, often outweigh it.", "The gradient at Pt is what is left of large parts that cancel.", "At Sr and Zn, a coarser mesh of k-points may change the gradient by up to a quarter, or by 0.04 × 10²¹ V/m² where it is small."]}, "run_times": {"this_property": ["r²SCAN single point with electric field gradients (9 atoms, 2,688 k-points): 96 s on 4 vCPUs (Intel Xeon).", "r²SCAN single point with electric field gradients on a coarser k-mesh as a check (9 atoms, 1,152 k-points): 33 s on 4 vCPUs (Intel Xeon).", "r²SCAN single point (9 atoms, 600 k-points): 30 s on 4 vCPUs (AMD EPYC).", "Together these used 11 vCPU-minutes."]}}